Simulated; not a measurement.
{"title": "First ligand exchange, on hydroxylated bixbyite In₂O₃(111), with 3.4 bridging OH per nm²: In(NMe₂)₃ monomer binds at O–H and loses NMe₂ as HNMe₂", "sort": "first ligand exchange", "process": "Steps of this sort occur in a precursor's half-cycle of atomic layer deposition. These molecules and this surface are one of many combinations that were calculated for comparison, and need not be a working process.", "equation": "O–H* + In(NMe₂)₃ → O–In(NMe₂)₂* + HNMe₂", "notation": "A star marks what is bound to the surface. NMe₂ is dimethylamido. In(NMe₂)₃ arrives as a monomer. Such compounds can form dimers or chains, and the energies leave out what it takes to part those.", "surface": "hydroxylated bixbyite In₂O₃(111), with 3.4 bridging OH per nm²", "molecules": ["In(NMe₂)₃, tris(dimethylamido)indium", "HNMe₂, dimethylamine"], "series": [{"series": "on several surfaces: In(NMe₂)₃ monomer binds at X–H and loses NMe₂ as HNMe₂", "what_changes": "the surface", "here": "hydroxylated bixbyite In₂O₃(111), with 3.4 bridging OH per nm²"}, {"series": "on hydroxylated bixbyite In₂O₃(111), with 3.4 bridging OH per nm²: InL₃ binds at O–H and loses L as HL", "what_changes": "the ligand L", "here": "NMe₂ (monomer)"}, {"series": "on hydroxylated bixbyite In₂O₃(111), with 3.4 bridging OH per nm²: In(NMe₂)₃ monomer loses one NMe₂ after another, the first as it arrives from the gas", "what_changes": "the number of ligands already lost", "here": 0}], "method": {"slab": "The slab was cut from the bulk crystal, with 3 trilayers, of which the lowest is held. Water was split on it, at places that were sought with the learned potential PET-MAD and ranked in r²SCAN+rVV10. Its back has the same ending, which is held too. The cell has r²SCAN+rVV10's own lattice constants. For this record DFT relaxed all but the 49 held atoms of the slab's 138 (In₄₈H₁₂O₇₈), in a periodic cell of 14.32 by 14.32 Å at 120° (1.78 nm²) that is 27.5 Å high.", "dft": "Plane-wave PAW DFT in our DFT code, with a cutoff of 540 eV (around which the plane waves fade out), the Γ point alone, Gaussian smearing of 0.01 eV and a dipole correction. Each gas is one molecule in a box, at the same cutoff. Structures were converged on r²SCAN+rVV10's own forces, to 0.03 eV/Å unless a doubt says otherwise, by our optimiser, in which a learned potential only chooses the next point. Each energy is then a single point with a search for lower electronic states, magnetic ones included. The values in HSE06-D3(BJ), rev-vdW-DF2 and RPBE are such single points on r²SCAN+rVV10's structures, and not those methods' own minima or saddles. RPBE has no dispersion term, so can put a state that dispersion binds, as it does a large adsorbed molecule, far too high.", "search": "Paths were searched with the potential PET-MAD (PET-MAD-S 1.6, learned from r²SCAN without spin), with D3(BJ) added. From 28 choices of reacting atoms it relaxed 224 poses with the bonds half made, tried to climb from 32 of them to saddles, and drove the bonds from 20 other starts, and found 40 paths, repeats included. The choices were of these sorts: at an OH bonded to two In, with that group's own hydrogen; at an OH bonded to three In, with that group's own hydrogen; at an OH bonded to three In, with the proton of a neighbour, an OH bonded to three In; at an OH bonded to three In, with the proton of a neighbour, an OH bonded to two In; at an OH bonded to two In, with the proton of a neighbour, an OH bonded to three In; at an O atom bonded to three In, with the proton of a neighbour, an OH bonded to two In; at an OH bonded to two In, with that group's own hydrogen, from a start that also touches an O atom bonded to four In; at an OH bonded to three In, with that group's own hydrogen, from a start that also touches an OH bonded to three In; and 2 more. A second learned potential made 181 further searches for saddles and relaxed 200 poses of the adsorbed gas. The path that is given began as the second potential's proposal. One of the lowest paths was then tried in DFT. A lower path, or another reaction altogether, may exist. Any barrier between the gas and the path's start wasn't searched for in DFT.", "zero_point_terms": "They are harmonic, from the vibrations of 20 atoms at and around the reacting bonds, with all the others held. Each is for r²SCAN+rVV10's own states, and needn't suit a method whose value is between others. None is given for a value whose free molecule isn't wholly among those atoms."}, "known_errors": ["This sort of step missed our check against measurements. Against 4 measured apparent activation energies, of silanes with silica's OH and of water with Al–CH₃, with zero-point terms added, r²SCAN+rVV10 was off by 0.27 eV on average (31% of their mean size), and too low in 2. On the same structures the error was 0.26 eV (30%) in HSE06-D3(BJ), 0.28 eV (33%) in rev-vdW-DF2, 0.48 eV (56%) in RPBE. Of 5 differences over 0.3 eV between those cases, r²SCAN+rVV10 had the right sign in 3, and was off by 0.45 eV (55%) on average. One reference was measured in supercritical CO₂, and one is our slope through two measured rates. No barrier of a metal precursor, or on a nitride, was checked. As a rough test of energies, one molecule's ligand exchanges in r²SCAN+rVV10 released this share of a whole cycle's measured heat, which includes the film's condensation: 72% for Al₂O₃.", "In 97 random steps of this kind, searched with one potential, a second search with twice the tries found a path more than 0.1 eV lower, or one with no barrier, in 16, where barriers averaged 0.9 eV. Three slower ones hadn't ended, and neither search can find a mechanism that wasn't among its routes.", "On our structures, mostly of non-metals, VASP's single points repeated 133 of r²SCAN+rVV10's barriers to 0.008 eV on average (1% of their mean size), and 159 reaction energies to 0.012 eV (1%). A finer k-mesh moved such values by under 0.01 eV on average (under 1%), and by 0.17 eV at most.", "Energies are electronic ones, extrapolated to no smearing, with no zero-point, thermal or entropy terms and no spin–orbit coupling. They hold for this slab and coverage, and the slab's size wasn't varied for this case."], "reacting_bonds": {"site_and_mechanism": "at an OH bonded to two In, with the proton of a neighbour, an OH bonded to three In", "bonds_to_form": ["H134–N141", "In139–O130"], "bonds_to_break": ["O128–H134"], "bonds_free_to_break_or_stay": ["In139–N141"]}, "outcome": "No barrier was found along this path. DFT followed it downhill to the reacted state. It starts 0.62 eV below the reactants apart, with the gas's nearest atom 2.6 Å from one of the surface's. The gas can also stay whole, as the adsorbed complex, and the barrier from that is unknown. The path's largest rise is from the path's end to the products apart.", "values": [{"quantity": "barrier from the path's start to its end", "definition": "No saddle was found, in r²SCAN+rVV10. The other methods didn't test that.", "eV": {"r²SCAN+rVV10": 0.0}}, {"quantity": "largest rise", "definition": "Each method's own largest rise from one state to a later one, between the reactants and the products, among the states that it calculated, but for the adsorbed complex. In r²SCAN+rVV10 it's from the path's end to the products apart.", "eV": {"r²SCAN+rVV10": 0.77, "HSE06-D3(BJ)": 0.8, "rev-vdW-DF2": 0.77, "RPBE": 0.29}, "agreement": "The slab's 3 methods with dispersion span 0.03 eV, or 4% of r²SCAN+rVV10's value.", "zero_point_term_to_add_eV": {"r²SCAN+rVV10": -0.06}}, {"quantity": "adsorption energy", "definition": "The energy of the adsorbed complex less that of the reactants apart. It's negative where the gas binds. The value includes a change of the surface's own, in which In110–O132 parted. Only places near the reacting sites were searched.", "eV": {"r²SCAN+rVV10": -3.31, "HSE06-D3(BJ)": -3.14, "rev-vdW-DF2": -2.63, "RPBE": -0.13}, "agreement": "The slab's 3 methods with dispersion agree on the sign, and span 0.68 eV, or 21% of r²SCAN+rVV10's value. RPBE, without dispersion, has the same sign as r²SCAN+rVV10."}, {"quantity": "reaction energy", "definition": "The energy of the products apart less that of the reactants apart. It's negative where the step releases energy. The surface after was relaxed from this path's end, and may not be in its lowest form.", "eV": {"r²SCAN+rVV10": -2.2, "HSE06-D3(BJ)": -2.19, "rev-vdW-DF2": -1.76, "RPBE": -0.48}, "agreement": "The slab's 3 methods with dispersion agree on the sign, and span 0.44 eV, or 20% of r²SCAN+rVV10's value. RPBE, without dispersion, has the same sign as r²SCAN+rVV10."}, {"quantity": "reaction energy to the lowest product found", "definition": "The same equation's energy, to the lowest product of a separate search over sites and conformers, which a learned potential proposed and DFT relaxed. No path to that product was calculated. This case's series take this value. Its route or site, before it relaxed: at an O atom bonded to three In, with the proton of a neighbour, an OH bonded to two In. In it O126 is bonded to In106, In139, In113 and In117; O132 is bonded to In139 and In117; In139 is bonded to O132, N159, O126 and N141.", "eV": {"r²SCAN+rVV10": -2.28, "HSE06-D3(BJ)": -2.4, "rev-vdW-DF2": -1.91, "RPBE": -0.68}, "agreement": "The slab's 3 methods with dispersion agree on the sign, and span 0.49 eV, or 21% of r²SCAN+rVV10's value. RPBE, without dispersion, has the same sign as r²SCAN+rVV10."}, {"quantity": "reaction energy before anything leaves", "definition": "The energy of the path's end less that of the reactants apart.", "eV": {"r²SCAN+rVV10": -2.97, "HSE06-D3(BJ)": -2.99, "rev-vdW-DF2": -2.54, "RPBE": -0.77}, "agreement": "The slab's 3 methods with dispersion agree on the sign, and span 0.45 eV, or 15% of r²SCAN+rVV10's value. RPBE, without dispersion, has the same sign as r²SCAN+rVV10."}, {"quantity": "desorption energy of what leaves", "definition": "The energy of the products apart less that of the path's end. It includes the surface's relaxation afterwards, and no barrier to it was searched for.", "eV": {"r²SCAN+rVV10": 0.77, "HSE06-D3(BJ)": 0.8, "rev-vdW-DF2": 0.77, "RPBE": 0.29}, "agreement": "The slab's 3 methods with dispersion agree on the sign, and span 0.03 eV, or 4% of r²SCAN+rVV10's value. RPBE, without dispersion, has the same sign as r²SCAN+rVV10.", "zero_point_term_to_add_eV": {"r²SCAN+rVV10": -0.06}}], "states": {"about": "All of these are r²SCAN+rVV10's, unless a key names another method. An atom's number is its place in the cell, and a bonded neighbour is any atom within about 1.3 times the sum of the covalent radii, which at a saddle can be a mere contact. Energies count from the surface before the step, with any arriving gas far away. Stiff vibrations are the harmonic ones above 1300 cm⁻¹, of the atoms around the reacting bonds alone. A slab's gap and edges are those of the whole thin slab at its k-points, surface states and underside included, so they aren't the material's own. Where a molecule has no bound empty level, its LUMO is a state of its box. The dipole is the whole cell's, and is positive where its positive end is on top.", "in_order": [{"state": "the surface before the step", "is": "a minimum", "lengths_Å": {"O128–H134": 0.96}, "stiff_vibrations_per_cm": [3813, 3833], "bonded_neighbours_Å": {"O128": "H134 0.96, In108 2.28, In115 2.31, In105 2.43", "O130": "H138 0.96, In115 2.25, In109 2.29", "H134": "O128 0.96"}, "bader_charges_e": {"O128": -1.26, "O130": -1.25, "H134": 0.57}, "gap_eV": {"r²SCAN+rVV10": 1.77, "HSE06-D3(BJ)": 2.74}, "band_edges_from_the_vacuum_eV": {"r²SCAN+rVV10": {"highest_filled": -5.77, "lowest_empty": -4.0}, "HSE06-D3(BJ)": {"highest_filled": -6.43, "lowest_empty": -3.69}}, "dipole_e_Å": 0.02}, {"state": "the arriving gas", "is": "a molecule of InC₆H₁₈N₃", "lengths_Å": {"In139–N141": 2.04}, "bonded_neighbours_Å": {"In139": "N150 2.04, N141 2.04, N159 2.04", "N141": "C142 1.45, C140 1.45, In139 2.04"}, "bader_charges_e": {"In139": 1.54, "N141": -1.2}, "homo_lumo_gap_eV": {"r²SCAN+rVV10": 2.95, "HSE06-D3(BJ)": 3.81}}, {"state": "the adsorbed complex", "is": "a minimum off the path, the lowest that was found with the gas whole, which may lie at another site", "energy_eV": -3.31, "lengths_Å": {"In139–N141": 2.17, "In139–O125": 2.21, "N150–In110": 2.32}, "bonded_neighbours_Å": {"In110": "O94 2.14, O121 2.21, O101 2.22, O119 2.24, O85 2.24, N150 2.32", "O125": "In105 2.16, In139 2.21, In116 2.26, In112 2.28", "In139": "N141 2.17, N150 2.22, N159 2.22, O125 2.21, O119 2.35", "N141": "C140 1.46, C142 1.46, In139 2.17", "N150": "C151 1.46, C149 1.47, In139 2.22, In110 2.32"}, "bader_charges_e": {"In110": 1.92, "O125": -1.3, "In139": 1.71, "N141": -1.16, "N150": -1.15, "sum over the atoms from the gas": 0.14}, "gap_eV": {"r²SCAN+rVV10": 1.18, "HSE06-D3(BJ)": 2.03}, "dipole_e_Å": 0.21, "other_bonds_since_the_reactants": "In103–O132, In110–N150, In112–N159, O119–In139 and O125–In139 formed, and In110–O132 parted"}, {"state": "the path's start", "is": "no minimum, but the point from which DFT's free relaxation began, as the potential's search placed it", "energy_eV": -0.62, "lengths_Å": {"H134–N141": 2.74, "In139–O130": 3.89, "O128–H134": 0.97, "In139–N141": 2.05}}, {"state": "the path's end", "is": "a minimum", "energy_eV": -2.97, "lengths_Å": {"H134–N141": 1.08, "In139–O130": 2.08, "O128–H134": 1.57, "In139–N141": 2.22}, "bonded_neighbours_Å": {"O128": "In108 2.15, In115 2.21, In105 2.25", "O130": "H138 0.96, In139 2.08, In115 2.28", "H134": "N141 1.08", "In139": "N159 2.06, N150 2.13, N141 2.22, O130 2.08", "N141": "H134 1.08, C140 1.47, C142 1.47, In139 2.22"}, "bader_charges_e": {"O128": -1.29, "O130": -1.25, "H134": 0.51, "In139": 1.71, "N141": -1.17}, "gap_eV": {"r²SCAN+rVV10": 1.05, "HSE06-D3(BJ)": 2.01}, "dipole_e_Å": 0.42, "other_bonds_since_the_reactants": "In104–N150 formed, and In109–O130 parted"}, {"state": "the surface after the step", "is": "a minimum", "lengths_Å": {"In139–O130": 2.14}, "stiff_vibrations_per_cm": [3803], "bonded_neighbours_Å": {"O128": "In139 2.22, In105 2.22, In108 2.23, In115 2.31", "O130": "H138 0.96, In139 2.14, In115 2.21", "In139": "N159 2.06, N150 2.21, O130 2.14, O128 2.22"}, "bader_charges_e": {"O128": -1.29, "O130": -1.24, "In139": 1.72}, "gap_eV": {"r²SCAN+rVV10": 0.61, "HSE06-D3(BJ)": 1.48}, "band_edges_from_the_vacuum_eV": {"r²SCAN+rVV10": {"highest_filled": -4.76, "lowest_empty": -4.15}, "HSE06-D3(BJ)": {"highest_filled": -5.36, "lowest_empty": -3.88}}, "dipole_e_Å": -0.15, "other_bonds_since_the_reactants": "In104–N150 and O128–In139 formed, and In109–O130 parted"}, {"state": "the leaving gas", "is": "a molecule of C₂H₇N", "lengths_Å": {"H134–N141": 1.01}, "bonded_neighbours_Å": {"H134": "N141 1.01", "N141": "H134 1.01, C140 1.45, C142 1.45"}, "bader_charges_e": {"H134": 0.34, "N141": -1.03}, "homo_lumo_gap_eV": {"r²SCAN+rVV10": 5.14, "HSE06-D3(BJ)": 5.59}}]}, "structures": {"about": "Positions in Å of the reacting groups and the atoms that hold them, with the vacuum along +z. The slab is periodic in its plane, so two bonded atoms may be printed a cell apart. The minima and saddles are r²SCAN+rVV10's.", "the path's start": "In104 2.11 9.08 13.97; In105 5.36 9.42 14.13; In108 7.15 12.41 14.24; In109 0.18 12.41 14.35; In115 3.68 12.58 14.51; O128 5.47 11.49 15.46; O130 1.94 11.95 15.79; H134 5.55 11.44 16.42; H138 1.88 12.32 16.68; In139 3.51 10.98 19.21; C140 6.26 11.85 20.15; N141 5.55 11.09 19.14; C142 6.35 9.96 18.69; H143 6.65 11.21 20.96; H144 7.12 12.38 19.72; H145 5.61 12.60 20.63; H146 5.80 9.34 17.99; H147 6.68 9.31 19.53; H148 7.27 10.30 18.18; C149 1.09 9.15 18.79; N150 2.47 9.24 19.22; C151 3.14 7.96 19.19; H152 0.99 8.70 17.79; H153 0.51 8.53 19.49; H154 0.62 10.14 18.75; H155 3.17 7.52 18.18; H156 2.63 7.24 19.85; H157 4.17 8.05 19.55; C158 1.28 12.94 20.06; N159 2.60 12.76 19.49; C160 3.29 14.02 19.28; H161 1.32 13.48 21.01; H162 0.62 13.51 19.39; H163 0.81 11.97 20.26; H164 2.73 14.67 18.59; H165 3.42 14.57 20.22; H166 4.27 13.85 18.84", "the path's end": "In104 2.06 9.06 14.11; In105 5.39 9.48 14.12; In108 7.12 12.35 14.26; In109 0.01 12.49 14.18; In115 3.82 12.56 14.40; O128 5.49 11.41 15.28; O130 2.45 12.19 16.18; H134 5.14 10.76 16.67; H138 2.45 13.05 16.62; In139 2.58 10.55 17.46; C140 5.26 11.29 18.64; N141 4.79 10.36 17.60; C142 5.31 9.00 17.80; H143 4.86 11.01 19.62; H144 6.35 11.28 18.69; H145 4.92 12.30 18.41; H146 5.02 8.37 16.96; H147 4.93 8.58 18.74; H148 6.40 9.02 17.84; C149 0.06 9.29 16.68; N150 1.48 9.04 16.42; C151 1.82 7.73 17.00; H152 -0.56 8.53 16.17; H153 -0.18 9.23 17.75; H154 -0.25 10.28 16.33; H155 1.27 6.93 16.49; H156 1.57 7.68 18.07; H157 2.88 7.53 16.86; C158 1.98 10.12 20.42; N159 1.82 11.04 19.32; C160 1.90 12.42 19.77; H161 2.94 10.22 20.96; H162 1.18 10.28 21.16; H163 1.90 9.08 20.07; H164 1.11 12.62 20.50; H165 2.86 12.68 20.25; H166 1.75 13.11 18.93"}, "run_times": ["search for the step's paths with the learned potential PET-MAD and D3(BJ) (166 atoms): 6,767 s on 16 vCPUs (AMD EPYC).", "first guesses at the step's saddles with the learned potential PET-MAD and D3(BJ) (166 atoms): 938 s on 16 vCPUs (AMD EPYC).", "searches for saddles and their ends with a learned potential, and not DFT, 3 runs (166 atoms): 10 to 154 s each on one shared H100.", "turning groups about their bonds, with no energies: 3 s on 4 vCPUs (Intel Xeon).", "relaxations with a learned potential, and not DFT, 2 runs (156 to 166 atoms): 46 to 47 s each on one shared H100.", "checks of the proposed structures with the learned potential PET-MAD and D3(BJ), 2 runs (166 atoms): 84 to 547 s each on 8 vCPUs (AMD EPYC).", "r²SCAN+rVV10 relaxation in our DFT code, with the learned potential PET-MAD choosing the steps, 10 runs (138 to 166 atoms): 72 to 531 s each on 16 vCPUs (AMD EPYC, Intel Xeon).", "r²SCAN+rVV10 single point in our DFT code, with a search for lower electronic states, 12 runs (138 to 166 atoms): 74 to 225 s each on 16 vCPUs (AMD EPYC, Intel Xeon).", "r²SCAN+rVV10 relaxation of a molecule in our DFT code, with the learned potential PET-MAD choosing the steps (28 atoms): 374 s on 16 vCPUs (Intel Xeon).", "r²SCAN+rVV10 single point of a molecule in our DFT code, with a search for lower electronic states (28 atoms): 30 s on 16 vCPUs (AMD EPYC).", "r²SCAN+rVV10 search for saddles and their ends in our DFT code, with the learned potential PET-MAD choosing the steps (166 atoms): 907 s on 16 vCPUs (AMD EPYC).", "search for the lowest product with the learned potential PET-MAD and D3(BJ) (166 atoms): 967 s on 16 vCPUs (AMD EPYC).", "r²SCAN+rVV10 relaxation of a molecule in our DFT code, with the learned potential PET-MAD choosing the steps, 2 runs (10 atoms): 25 to 59 s each on 8 vCPUs (AMD EPYC, Intel Xeon).", "r²SCAN+rVV10 single point of a molecule in our DFT code, with a search for lower electronic states, 2 runs (10 atoms): 27 to 60 s each on 8 vCPUs (AMD EPYC, Intel Xeon).", "rev-vdW-DF2 single point in our DFT code, with a search for lower electronic states, 2 runs (138 to 156 atoms): 68 to 159 s each on 16 vCPUs (AMD EPYC, Intel Xeon).", "RPBE single point in our DFT code, with a search for lower electronic states, 2 runs (138 to 156 atoms): 53 to 68 s each on 16 vCPUs (AMD EPYC).", "HSE06-D3(BJ) single point in our DFT code, with a search for lower electronic states (156 atoms): 21 s on one H100.", "ωB97M-V single point in our DFT code, with a search for lower electronic states (156 atoms): 41 s on one H100.", "rev-vdW-DF2 single point of a molecule in our DFT code, with a search for lower electronic states (28 atoms): 32 s on 16 vCPUs (Intel Xeon).", "RPBE single point of a molecule in our DFT code, with a search for lower electronic states (28 atoms): 27 s on 16 vCPUs (Intel Xeon).", "HSE06-D3(BJ) single point of a molecule in our DFT code, with a search for lower electronic states (28 atoms): 12 s on one H100.", "rev-vdW-DF2 single point of a molecule in our DFT code, with a search for lower electronic states (10 atoms): 21 s on 8 vCPUs (AMD EPYC 9755).", "RPBE single point of a molecule in our DFT code, with a search for lower electronic states (10 atoms): 8 s on 8 vCPUs (AMD EPYC 9755).", "HSE06-D3(BJ) single point of a molecule in our DFT code, with a search for lower electronic states (10 atoms): 18 s on 8 vCPUs (AMD EPYC 9755).", "HSE06-D3(BJ) single point in our DFT code, with a search for lower electronic states (138 atoms): 20 s on one H200.", "rev-vdW-DF2 single points on 3 structures in our DFT code, with a search for lower electronic states (166 atoms): 1,054 s on 16 vCPUs (Intel Xeon).", "RPBE single points on 3 structures in our DFT code, with a search for lower electronic states (166 atoms): 171 s on 16 vCPUs (AMD EPYC).", "HSE06-D3(BJ) single points on 3 structures in our DFT code, with a search for lower electronic states (166 atoms): 3,609 s on 16 vCPUs (Intel Xeon).", "r²SCAN+rVV10 force constants by finite differences in our DFT code, 5 runs (28 to 166 atoms): 649 to 3,716 s each on 16 vCPUs (AMD EPYC, Intel Xeon, Intel Xeon 6975P-C).", "r²SCAN+rVV10 force constants by finite differences in our DFT code (10 atoms): 226 s on 8 vCPUs (AMD EPYC 9755)."]}